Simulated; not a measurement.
{"fragment": "CHCHCH", "formula": "C3H3", "face": "CoSi₂(110)", "about": "Part of a network of reactions for the thermal atomic layer deposition of CoSi2 on itself. The slab was cut from the crystal at rev-vdW-DF2's lattice (a = 5.349 Å), and is 7.6 Å thick, with its lowest 60% of atoms held and Co and Si outermost. In rev-vdW-DF2 its surface energy is 16% above that of the lowest face that was tried, (111), at chemical potentials midway between those of the film's equilibria with its two neighbouring solids. In rev-vdW-DF2's tests of this slab with Cl, CO and an adatom, a finer k-mesh than the energies' moved an energy of adsorption by up to 0.03 eV (1.8%), a wider cell (where the site was the same) by 0.02 eV (1.3%), and more held layers by 0.03 eV (1.8%), where the percentages are of those energies' mean size.", "method": "Plane-wave PAW DFT. rev-vdW-DF2 made the structures and vibrations, from starts that learned potentials proposed, and r²SCAN+rVV10, optB88-vdW and RPBE are single points on those structures. optB88-vdW is close kin to rev-vdW-DF2, so their agreement shows little, and RPBE has no dispersion, so it binds large fragments too weakly. A star marks what is adsorbed. Each fragment is alone in its cell on a clean face, where a film that grows is crowded and rough. Energies are electronic, with no zero-point energy unless they say so. The slab is Co30Si60, with its lowest 54 atoms held, in a cell of 1.21 nm² by 22.5 Å, with a dipole correction. Its k-mesh is 2×2 shifted for structures and 3×3 shifted for energies, which are extrapolated from a Gaussian smearing of 0.2 eV. Each energy had a search for lower electronic states. rev-vdW-DF2's also tested for a magnet, and the other methods have spin only where it found one. Free molecules and solids were relaxed in rev-vdW-DF2 too, in cells and meshes of their own, and each method has one cutoff for them and the slab. Atoms count as bonded within 1.22 times the sum of their covalent radii plus 0.1 Å, and hollows of different stacking aren't told apart. Wavenumbers are with the slab held still, so by the reduced mass the stretch of a bond to one of its atoms is too low, by up to about half where that atom is much the lighter.", "search": "The learned potential PET-MAD relaxed 112 starts, which were made by docking it at random sites. It then tried 64 changes to the lowest. Another learned potential relaxed 144 more starts. DFT relaxed 2 of the proposed structures.", "known_errors": ["Against 9 binding energies of H, O and small molecules on Ru, Rh and Ir, derived from measurements, the mean absolute error was 0.33 eV (29% of the mean size) in rev-vdW-DF2, 0.49 (43%) in r²SCAN+rVV10, 0.33 (29%) in optB88-vdW and 0.29 (25%) in RPBE. In rev-vdW-DF2, all of them were too strong. RPBE's error is mostly that of NH₃ and two alkanes, which it binds too weakly or not at all. In rev-vdW-DF2, 7 differences between them of over 0.2 eV (0.61 on average) were 25% off, and 100% had the right sign. So rev-vdW-DF2 missed our pass mark (0.2 eV and 25%, with differences under 50% off and 85% right in sign). Trends between faces are barely tested. No measured case had a halogen, a precursor or a large ligand, or was on Mo or a compound.", "A random 75 early fragments were searched again, about three times as hard and from another seed. In rev-vdW-DF2 that found a state over 0.1 eV lower (3% of a mean formation energy) in 6 of them, by at most 0.8 eV. The larger ones among them had had about 50 to 65 starts on PET-MAD, where later ones have 112."], "first_starts_that_became_something_else_on_PET-MAD": {"cyclo[CHCHCH]*": 3, "C2H2* + CH*": 1, "CHCCH* + H*": 1}, "formation_energy_eV": {"reaction": "3 CH4(g) → CHCHCH* + 4.5 H2(g)", "rev-vdW-DF2": 2.12, "r²SCAN+rVV10": 2.22, "optB88-vdW": 2.13, "RPBE": 3.12, "range": "1.00 eV, 42% of their mean size (0.10 eV without RPBE)", "signs": "agree"}, "in_rev-vdW-DF2": {"bonded": "C to 1 Co and 1 Si (×2); C to 1 Co", "bonds_to_the_slab_Å": {"C1–Si(s)": [1.87], "C1–Co(s)": [2.09], "C3–Co(s)": [2.08], "C5–Si(s)": [1.87], "C5–Co(s)": [2.08]}, "own_bonds_Å": {"C1–H2": 1.09, "C1–C3": 1.42, "C3–H4": 1.1, "C3–C5": 1.42, "C5–H6": 1.09}, "bader_charge_e": -1.57, "bader_charges_e": {"C1": -0.82, "H2": 0.05, "C3": -0.07, "H4": 0.05, "C5": -0.82, "H6": 0.05}, "work_function_eV": {"clean": 5.09, "with_it": 4.71}, "d_band_centre_of_the_bonded_atoms_when_clean_eV": -1.17, "largest_move_of_a_slab_atom_Å": 0.33, "wavenumbers_cm-1": "210 262 340 453 481 575 716 799 839 938 1021 1083 1218 1284 1381 3024 3051 3054", "poses_and_their_eV_above_it_on_the_structures_mesh": [["C to 1 Co and 1 Si (×2); C to 1 Co", 0.0], ["C to 1 Co and 1 Si (×2)", 0.81]], "structure_Å": "C1 0.00 0.00 1.49; H2 -1.00 0.08 1.93; C3 1.06 0.70 2.12; H4 0.86 1.29 3.02; C5 2.33 0.82 1.49; H6 3.06 1.52 1.93; Co(s) 0.82 1.39 0.17; Si(s) 0.35 -1.10 0.02; Si(s) 2.75 -0.25 0.02"}, "run_times": ["a search for a fragment's poses with the learned potential PET-MAD (96 atoms): 577 s on 16 vCPUs (AMD EPYC).", "relaxations with a learned potential, and not DFT (96 atoms): 18 s on one shared H100.", "rev-vdW-DF2 relaxation of a slab, 3 runs (90 to 96 atoms): 25 to 137 s each on 16 vCPUs (AMD EPYC, Intel Xeon).", "rev-vdW-DF2 single point on a slab, with a search for lower electronic states, 3 runs (90 to 96 atoms): 28 to 381 s each on 16 vCPUs (AMD EPYC).", "r²SCAN+rVV10 single point on a slab, with a search for lower electronic states, 2 runs (90 to 96 atoms): 234 to 336 s each on 16 vCPUs (Intel Xeon).", "optB88-vdW single point on a slab, with a search for lower electronic states, 2 runs (90 to 96 atoms): 41 to 46 s each on 16 vCPUs (Intel Xeon).", "RPBE single point on a slab, with a search for lower electronic states, 2 runs (90 to 96 atoms): 50 to 103 s each on 16 vCPUs (Intel Xeon).", "rev-vdW-DF2 force constants of an adsorbate by finite differences in the DFT code (96 atoms): 975 s on 16 vCPUs (AMD EPYC)."]}